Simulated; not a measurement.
{"formula": "Hf3CrCo8", "space_group": "R3m", "property": "Bader charges", "method": {"name": "r²SCAN, with Bader's analysis of the density", "program": "our DFT code", "known_error": "In our tests on over 100 crystals, our DFT code's and VASP's mean charges of an element differed by 0.01 e in the median, and by about 0.3 e at most, in perchlorates, where our DFT code's match a calculation with all the electrons."}, "notes": ["Sites are numbered by element in the order of the structure's list, and are given only where an element's atoms differ by 0.05 e or more.", "A Bader charge is not an oxidation state: in a salt it's usually smaller, and in an alloy it also counts how the atoms share the space.", "Our own script averages the atoms' charges, and gives any maximum of the density on a bond between two like atoms of a non-metal or metalloid to those atoms.", "Electrons between the atoms, as in an electride, count as an atom's unless the density has a maximum there.", "The values leave out spin–orbit coupling.", "The remaining notes are on the crystal's structure and ground state.", "r²SCAN puts the magnetic metals Cr, Fe and Co too low in energy beside many of their compounds, so one that has been made can seem unstable, most of all where that element is among its competing phases.", "r²SCAN can give a metal moments that are too large, or that the real one lacks, and can choose the wrong order."], "structure": {"cell": {"a": 4.828, "c": 23.691}, "sites": [["Hf", "3a", 0, 0, 0], ["Hf", "3a", 0, 0, 0.1289], ["Hf", "3a", 0, 0, 0.5117], ["Cr", "3a", 0, 0, 0.6322], ["Co", "3a", 0, 0, 0.3173], ["Co", "3a", 0, 0, 0.817], ["Co", "9b", 0.1668, 0.8332, 0.4007], ["Co", "9b", 0.1667, 0.8333, 0.9007]], "relaxed_in": "r²SCAN", "starting_structure": "a calculated one from the Alexandria database"}, "values": {"mean_charges_e": {"Hf": 1.46, "Cr": 0.49, "Co": -0.61}, "charges_of_unlike_sites_e": {"Hf1": 1.5, "Hf2": 1.44, "Hf3": 1.46, "Co1": -0.51, "Co2": -0.66, "Co3": -0.62, "Co4": -0.61}, "mean_basin_volumes_Å3": {"Hf": 13.4, "Cr": 12.5, "Co": 13.3}}, "ground_state": {"method": "r²SCAN", "program": "our DFT code", "energy_above_hull_meV_per_atom": 31, "magnetic_order": "ferromagnetic"}, "run_times": {"this_property": ["Our DFT code, r²SCAN single point with Bader charges (12 atoms, 784 k-points, spin-polarised): 3.4 min on 16 vCPUs (Intel Xeon)."]}}